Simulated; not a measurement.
{"material": "amorphous Fe₈₄B₁₀Co₆", "nominal_atomic_percent": {"B": 10.0, "Co": 6.0, "Fe": 84.0}, "how_its_cells_were_made": "The learned potential PET-OMat-S 1.0 cooled 4 melts of about 100 atoms (starting temperature 2400 to 2600 K) at 66 to 70 K/ps, with its pressure corrected to DFT's, to 45% of their starting temperature, and then to 300 K in a few ps. VASP, in r²SCAN at one k-point, with collinear spin from a ferromagnetic start, then relaxed each glass's atoms and volume at 0 K. So fast a quench leaves more disorder than a real glass has, and the composition may really crystallise or unmix.", "cell": "Number 1 of 4. One cell's values scatter about the glass's.", "atoms_in_the_cell": {"B": 10, "Co": 6, "Fe": 84}, "structure": {"method": "A learned potential's quench, relaxed in r²SCAN by VASP.", "cubic_cell_side_angstrom": 10.435, "positions_angstrom": {"B": [[5.38, 7.51, 2.03], [4.98, 1.86, 6.64], [0.47, 0.5, 5.1], [1.83, 1.4, 4.56], [7.45, 3.68, 7.22], [10.37, 2.81, 9.91], [3.02, 2.24, 1.05], [8.71, 10.36, 9.24], [9.58, 0.92, 1.91], [9.53, 3.59, 3.55]], "Co": [[4.38, 6.96, 8.78], [6.79, 8.9, 3.2], [6.09, 4.88, 9.83], [0.58, 3.04, 5.35], [4.09, 3.35, 10.07], [0.3, 6.29, 7.94]], "Fe": [[7.53, 7.15, 1.89], [1.97, 9.84, 9.15], [5.2, 0.17, 2.89], [10.35, 5.24, 10.12], [9.9, 8.53, 9.01], [1.84, 5.28, 3.91], [2.15, 4.9, 8.95], [3.25, 9.19, 6.96], [7.57, 0.28, 4.59], [2.18, 2.06, 9.37], [4.6, 9.23, 9.13], [8.89, 7.34, 6.85], [3.16, 2.97, 7.23], [9.54, 1.49, 3.82], [5.86, 6.77, 4.0], [8.8, 1.53, 0.11], [4.8, 9.12, 4.76], [9.81, 7.36, 0.97], [4.34, 4.85, 7.97], [0.48, 3.29, 7.97], [2.65, 6.87, 7.26], [2.93, 7.35, 4.93], [5.68, 10.11, 6.84], [0.89, 0.02, 2.93], [8.36, 9.92, 7.25], [2.01, 9.59, 4.86], [3.68, 7.91, 0.64], [5.07, 7.39, 6.54], [5.61, 9.33, 0.94], [1.16, 2.9, 2.98], [1.72, 4.86, 6.35], [7.84, 8.92, 0.05], [3.73, 6.46, 2.81], [7.31, 5.58, 5.54], [0.79, 7.72, 3.31], [6.81, 8.24, 8.24], [8.37, 6.58, 9.34], [3.71, 0.77, 5.51], [3.98, 0.91, 8.24], [1.71, 1.07, 6.86], [6.66, 0.36, 9.18], [7.88, 5.04, 3.28], [6.07, 7.1, 10.42], [6.7, 5.67, 7.79], [9.22, 4.72, 7.05], [8.38, 1.93, 8.35], [8.12, 3.23, 5.12], [5.67, 3.72, 6.19], [9.14, 9.27, 2.58], [3.24, 3.1, 4.7], [3.81, 5.55, 0.23], [5.61, 4.24, 3.92], [0.62, 9.29, 7.0], [7.52, 2.73, 2.77], [3.22, 8.92, 2.84], [1.73, 6.23, 1.34], [9.97, 9.98, 0.47], [1.0, 1.35, 0.84], [9.94, 5.21, 4.84], [7.35, 0.56, 1.72], [9.63, 9.32, 4.97], [5.86, 2.75, 8.45], [8.08, 5.11, 0.86], [0.06, 0.79, 8.71], [0.59, 7.21, 5.68], [4.1, 5.36, 5.45], [10.15, 5.41, 2.39], [3.35, 4.1, 2.33], [7.1, 8.38, 5.61], [1.57, 3.83, 0.66], [3.09, 1.28, 2.92], [1.8, 7.37, 9.5], [1.39, 8.78, 1.07], [3.1, 0.01, 0.8], [8.72, 7.22, 4.08], [6.8, 2.83, 0.38], [7.04, 1.62, 6.53], [5.68, 1.84, 4.52], [9.59, 1.34, 6.36], [5.09, 2.54, 2.14], [5.74, 5.13, 1.75], [4.96, 1.21, 0.17], [8.39, 4.04, 9.18], [9.58, 3.25, 1.44]]}}, "density": {"method": "The volume that VASP's r²SCAN gave after the learned potential's quench.", "known_error": "Against 31 measured amorphous metals it was 3% high on average, and its root-mean-square error in a change was 9%.", "g_per_cm3": 7.53}}